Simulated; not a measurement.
{"what": "The least recoil energy that knocks SiF off a surface, as in sputtering and in the ion step of plasma atomic layer etching", "surface": "Si(100)-(2×1), with one OH and one H on each dimer, and every OH on the same side of the row, then modified (OH replaced by F: 4 in the cell, or 3.4 per nm²)", "kick": "It's given to the group SiF, led by its Si, along the outward normal. All its atoms get the same velocity, whereas a real collision usually hits one. Of a recoil of the Si alone, only 60% would be the motion of the group as a whole, so its threshold could be quite different.", "series": "Other records change the material, its ending, the modifier, its coverage, the kicked atoms or the angle.", "method": "Born–Oppenheimer molecular dynamics in plane-wave PAW DFT, with r²SCAN in VASP, a cutoff of 400 eV and no dipole correction. It has a shifted 2×2 mesh, Gaussian smearing of 0.08 eV, whose free energy it follows, and the PAW files F, H and Si.", "search": "The kicked atoms are given one common velocity, and the rest start still, at 0 K. Velocity Verlet moves them on VASP's forces, with no thermostat and a time step that keeps each move under about 0.1 Å. As bonds stretch, the electrons are solved again from spin-polarised starts, and a lower state is taken. A trial near the threshold then goes back to about where that state became the lower. The energy that it still gains is added to the outward motion of the kicked atoms and their ligands. A trial ends once the leading atom has turned back, or has come clear, with whatever it carries, by 2.5 Å more than the covalent radii's sum and at least 4 Å, or by 0.8 Å less once it's over the whole slab and pulled by under 0.2 eV/Å. One that does neither in 1.6 ps or 700 steps, or that nears the slab's next image, counts as not leaving. One that is clear counts as leaving if it has energy to spare. That is its kinetic energy along the normal, less the binding that remains and the numerical drift of the total energy, of which a hot molecule, or one with atoms that weren't kicked, is charged only its rise's share. The binding comes from the slab and the fragment calculated apart, each neutral and as it stands. Kicks are tried until one that takes it off and one that doesn't lie within 6%. That assumes that a stronger kick never does less, which can fail where the atom runs into others or can take them with it. Where that seemed likely, a weaker kick was tried too.", "limits": "This is one site and one direction, and counts only the first flight. What leaves is taken to be neutral, and the electrons stay in their lowest state that was found. Their total spin is free to change, which a real flight may be too quick for, and would then cost more. There are no vibrations, which would spread the threshold, and no spin–orbit coupling, which would lower it for a heavy open-shell atom. It isn't the ion energy at which sputtering begins, since an ion passes on only part of its energy, and that has to be turned outwards.", "check_against_measurements": "Three thresholds in r²SCAN were checked against electron-beam damage. A threshold's largest part is the energy to free an atom, which was checked by 24 elements' cohesive energies, without zero-point or spin–orbit terms. In r²SCAN those are a mean of 0.36 eV (6%) off, and the differences between elements 0.51 eV (25%), of which 94% have the right sign. The three thresholds meet the marks that were set beforehand, but those differences miss theirs, of 20%, so a comparison between elemental solids is rough. Si's own cohesive energy is 4.67 eV, 0.2% over its sublimation enthalpy at 298 K (CODATA, 1989). Its bonds to other elements weren't checked.", "slab": "F₄H₂₀Si₅₆, over 118 Å². The slab was cut from the bulk crystal, with 7 atomic layers and an H-capped back. The lowest 2 layers and their H are held. The best arrangements from annealing with the learned potential PET-MAD-S were at most 0.01 eV lower in DFT. The modified layer is the lowest, in r²SCAN+rVV10 in our DFT code, of those that learned potentials proposed after 6,954 trial structures. A plasma leaves a layer that is less ordered, and often thicker. Its lattice is r²SCAN+rVV10's, from our DFT code. Its free atoms were relaxed in r²SCAN in VASP, to a largest force of 0.02 eV/Å.", "threshold_in_r²SCAN": {"eV": 8.44, "between_eV": [8.214, 8.666], "found": "as the middle of those two kicks, to within 2.7%", "the_Si_leaves_just_above_it_as": "SiF", "ratio_to_the_frozen_removal_energy": 1.32, "note": "After a kick of 8.214 eV, SiF turns back, with any bonds to the slab stretched far or broken. It then still has 1.0 eV of sideways motion, and wasn't followed further, so it might bounce off, and a kick under this threshold remove it in the end."}, "the_kicked_atoms": {"about": "In r²SCAN, before the kick. Bonds are judged by distance, up to 1.25 times the covalent radii's sum, but none is counted between a compound's cations, and only one for an H on a non-metal. Bader's charges scatter by about 0.1 e between like atoms, and divide a bond between the host's own atoms unreliably.", "kicked_mass_Da": 47.1, "depth_of_the_Si_under_the_highest_atom_Å": 1.51, "bonds_to_the_rest_Å": {"Si–Si": [2.35, 2.35, 2.41]}, "bonds_within_the_group_Å": {"Si–F": [1.62]}, "Bader_charges_e": {"the_kicked_Si": 0.78, "the_whole_group": -0.08, "mean_of_the_atoms_that_hold_it": {"Si": 0.2}}, "the_slab's_gap_on_these_k_points_eV": 1.56}, "frozen_removal_energy": {"about": "The energy to take the kicked atoms far away with every atom frozen, theirs and the slab's, as single points on the r²SCAN structure. The slab and the free atoms are each neutral, and each the lowest that a few starting spins led to. The other methods start from r²SCAN's electronic states, and only rVV10 has long-range dispersion. Nothing relaxes, so it's more than a desorption energy.", "eV": {"r²SCAN": 6.39, "r²SCAN+rVV10": 6.57, "PBEsol": 6.39, "RPBE": 5.68, "HSE06": 6.46}, "the_methods": "agree that it costs energy", "spread_eV": 0.88, "spread_%_of_r²SCAN's": 13.8, "moments_in_r²SCAN_μB": {"free SiF": 1, "the slab that is left": 1.0}}, "trials_in_r²SCAN": [{"kick_eV": 8.214, "outcome": "the Si turned back, while still moving fast sideways", "after_fs": 243, "steps_calculated": 170, "highest_rise_of_the_group's_centre_Å": 4.05, "gained_by_changes_of_spin_state_eV": 0.06, "drift_of_the_total_energy_%_of_the_kick": 1.3}, {"kick_eV": 8.666, "outcome": "SiF leaves", "after_fs": 159, "steps_calculated": 135, "highest_rise_of_the_group's_centre_Å": 4.55, "drift_of_the_total_energy_%_of_the_kick": 1.4}, {"kick_eV": 9.253, "outcome": "SiF leaves", "after_fs": 124, "steps_calculated": 92, "highest_rise_of_the_group's_centre_Å": 4.4, "drift_of_the_total_energy_%_of_the_kick": 1.3}], "tests_of_the_method": {"The frozen removal energy in r²SCAN on a Γ-centred 3×3 mesh": {"eV": 6.39, "difference_eV": 0.0, "difference_%": 0.0}, "The whole search in PBEsol, on the slab relaxed in it at the same lattice": {"eV": 8.3, "difference_eV": -0.14, "difference_%": -1.7, "between_eV": [8.2, 8.651], "note": "The kicks that were tried don't resolve this difference."}, "The whole search in RPBE, on the slab relaxed in it at the same lattice": {"eV": 7.57, "difference_eV": -0.87, "difference_%": -10.3, "between_eV": [7.41, 7.818]}}, "structure": {"about": "In Å, with atoms counted from 0.", "cell": [[10.872, 0.0, 0.0], [0.0, 10.872, 0.0], [0.0, 0.0, 24.4]], "symbols": ["Si", "Si", "Si", "Si", "Si", "Si", "Si", "Si", "Si", "Si", "Si", "Si", "Si", "Si", "Si", "Si", "H", "H", "H", "H", "H", "H", "H", "H", "H", "H", "H", "H", "H", "H", "H", "H", "Si", "Si", "Si", "Si", "Si", "Si", "Si", "Si", "Si", "Si", "Si", "Si", "Si", "Si", "Si", "Si", "Si", "Si", "Si", "Si", "Si", "Si", "Si", "Si", "Si", "Si", "Si", "Si", "Si", "Si", "Si", "Si", "Si", "Si", "Si", "Si", "Si", "Si", "Si", "Si", "H", "F", "H", "F", "H", "H", "F", "F"], "positions": [[5.436, 5.436, 2.928], [8.154, 8.154, 2.928], [5.436, 0.0, 2.928], [8.154, 2.718, 2.928], [0.0, 5.436, 2.928], [2.718, 8.154, 2.928], [0.0, 0.0, 2.928], [2.718, 2.718, 2.928], [9.513, 6.795, 4.287], [1.359, 9.513, 4.287], [9.513, 1.359, 4.287], [1.359, 4.077, 4.287], [4.077, 6.795, 4.287], [6.795, 9.513, 4.287], [4.077, 1.359, 4.287], [6.795, 4.077, 4.287], [4.63, 4.63, 2.006], [6.242, 6.242, 2.006], [7.348, 7.348, 2.006], [8.959, 8.959, 2.006], [4.632, 10.068, 2.0], [6.239, 0.804, 2.0], [7.35, 1.914, 2.0], [8.957, 3.522, 2.0], [0.804, 6.239, 2.0], [10.068, 4.632, 2.0], [3.522, 8.957, 2.0], [1.914, 7.35, 2.0], [0.806, 0.806, 2.006], [10.066, 10.066, 2.006], [1.912, 1.912, 2.006], [3.524, 3.524, 2.006], [8.178, 5.411, 5.643], [0.019, 8.135, 5.643], [8.129, 0.025, 5.643], [10.853, 2.737, 5.643], [2.693, 5.46, 5.643], [5.417, 8.172, 5.643], [2.742, 10.847, 5.643], [5.454, 2.699, 5.643], [1.355, 6.799, 7.078], [4.08, 9.509, 7.078], [1.363, 1.356, 6.922], [4.073, 4.081, 6.922], [6.798, 6.791, 6.922], [9.509, 9.517, 6.922], [6.791, 1.363, 7.078], [9.516, 4.073, 7.078], [0.0, 5.436, 8.475], [2.718, 8.154, 8.475], [0.0, 10.873, 8.242], [2.718, 2.718, 8.241], [5.436, 5.437, 8.242], [8.154, 8.154, 8.241], [5.436, 10.872, 8.475], [8.154, 2.718, 8.475], [4.14, 6.721, 9.727], [6.868, 9.449, 9.726], [4.003, 1.423, 9.726], [6.731, 4.151, 9.726], [9.439, 6.859, 9.726], [1.296, 9.587, 9.726], [9.576, 1.286, 9.727], [1.432, 4.014, 9.726], [3.216, 4.937, 10.953], [5.95, 7.64, 10.919], [2.219, 0.499, 10.953], [4.922, 3.232, 10.919], [7.655, 5.935, 10.953], [10.358, 8.668, 10.919], [8.652, 10.373, 10.953], [0.514, 2.205, 10.919], [2.581, 0.136, 12.35], [10.77, 8.256, 12.428], [8.017, 5.572, 12.35], [0.103, 2.617, 12.429], [8.29, 10.735, 12.35], [2.854, 5.299, 12.35], [5.334, 2.82, 12.428], [5.539, 8.053, 12.429]], "held_atoms": [0, 1, 2, 3, 4, 5, 6, 7, 8, 9, 10, 11, 12, 13, 14, 15, 16, 17, 18, 19, 20, 21, 22, 23, 24, 25, 26, 27, 28, 29, 30, 31], "kicked_atoms": [65, 79], "direction_of_the_kick": [0, 0, 1], "moves_of_over_0.2_Å_by_the_end_of_the_trial_at_8.666_eV": {"Si 52": [0.12, 0.1, 0.18], "Si 53": [-0.1, -0.12, 0.19], "Si 56": [0.25, 0.39, -0.07], "Si 57": [-0.39, -0.25, -0.06], "Si 59": [0.12, 0.01, 0.3], "Si 60": [-0.01, -0.12, 0.3], "Si 62": [-0.13, -0.07, 0.14], "Si 63": [0.07, 0.13, 0.14], "Si 64": [0.19, 0.3, 0.02], "Si 65": [0.42, -0.42, 4.72], "Si 68": [0.32, -0.32, 0.54], "Si 70": [-0.31, -0.19, 0.02], "H 74": [0.77, -0.78, 0.09], "H 76": [-0.24, -0.1, 0.02], "H 77": [0.1, 0.24, 0.01], "F 79": [1.71, -1.67, 4.3]}}, "run_times": ["r²SCAN relaxation in VASP (80 atoms): 278 s on 32 vCPUs (AMD EPYC).", "single point in VASP (r²SCAN), 7 runs (78 to 80 atoms): 61 to 794 s each on 32 vCPUs (AMD EPYC, Intel Xeon).", "single points of a free atom or molecule in VASP, in several spin states (r²SCAN), 4 runs (2 atoms): 38 to 46 s each on 16 vCPUs (AMD EPYC, Intel Xeon).", "a leg of a r²SCAN trajectory in VASP, 12 runs (80 atoms): 1,849 to 4,740 s each on 32 vCPUs (AMD EPYC, Intel Xeon).", "PBEsol relaxation in VASP (80 atoms): 185 s on 32 vCPUs (AMD EPYC).", "a leg of a PBEsol trajectory in VASP, 3 runs (80 atoms): 1,563 to 4,554 s each on 32 vCPUs (AMD EPYC).", "single point in VASP (PBEsol), 2 runs (78 atoms): 122 to 318 s each on 32 vCPUs (AMD EPYC).", "single points of a free atom or molecule in VASP, in several spin states (PBEsol), 2 runs (2 atoms): 23 to 52 s each on 16 vCPUs (AMD EPYC).", "RPBE relaxation in VASP (80 atoms): 241 s on 32 vCPUs (AMD EPYC).", "a leg of a RPBE trajectory in VASP, 5 runs (80 atoms): 496 to 4,534 s each on 32 vCPUs (AMD EPYC, Intel Xeon).", "single point in VASP (RPBE), 3 runs (78 atoms): 136 to 248 s each on 32 vCPUs (AMD EPYC).", "single points of a free atom or molecule in VASP, in several spin states (RPBE), 3 runs (2 atoms): 21 to 69 s each on 16 vCPUs (AMD EPYC, Intel Xeon).", "single points in VASP (r²SCAN, r²SCAN+rVV10, PBEsol, RPBE), 2 runs (78 to 80 atoms): 455 to 1,151 s each on 32 vCPUs (AMD EPYC).", "single points of a free atom or molecule in VASP, in several spin states (r²SCAN, r²SCAN+rVV10, PBEsol, RPBE) (2 atoms): 61 s on 16 vCPUs (AMD EPYC).", "r²SCAN single point in VASP, with Bader's charges by critic2 (80 atoms): 101 s on 32 vCPUs (AMD EPYC).", "single points in VASP (r²SCAN, HSE06), 2 runs (78 to 80 atoms): 816 to 1,234 s each on 32 vCPUs (AMD EPYC).", "single points of a free atom or molecule in VASP, in several spin states (r²SCAN, HSE06) (2 atoms): 61 s on 16 vCPUs (Intel Xeon)."]}